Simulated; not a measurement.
{"formula": "AgCd2GaS4", "space_group": "I-42m", "property": "point defect", "of": {"defect": "Ag vacancy"}, "method": {"name": "HSE06 supercell at one k-point, with the atoms held where r²SCAN left them after a search in PBEsol, and corrected for its size", "program": "VASP 6.6.1, with our DFT code for the band gap and the permittivities, and pydefect 0.10.1 for the correction", "known_error": "This sort of defect wasn't checked systematically, but donors' levels deeper than 0.1 eV were 0.3 eV from measured ones on average, and anion vacancies' 0.5 eV; it binds localised holes less deeply than our study in r²SCAN, by up to 2 eV in the widest gaps."}, "notes": ["Charges from +1 to −1 were calculated, in a supercell of 48 atoms whose images lie 10.7 Å apart. There, at one mean-value k-point, away from Γ, VASP relaxed eight defect structures with PBEsol, and then, with r²SCAN, the best at each charge that the defect held. A relaxation stops, often at its first step in the second functional, once it is predicted to gain under 4 meV more in the first or 8 meV in the second, and that gain is counted. One that runs out of steps may have up to 50 meV left. The size correction (after Kumagai and Oba) uses a static permittivity of 9.0 to 9.2 by axis.", "Only the nearest neighbours are listed, so longer bonds may be left out.", "The remaining notes are on the crystal's structure and ground state.", "r²SCAN puts Cu's and Ag's filled d levels too high, so such a compound's gap is typically 0.6 to 1.1 eV too narrow, and can close."], "caution": "Some of these results are doubtful; see the notes after them.", "values": {"host_band_gap_eV": 2.1, "stable_charges": null, "transition_levels": [{"charges": "+1/-1", "above_valence_band_eV": null, "below_conduction_band_eV": null}]}, "structure": {"cell": {"a": 5.829, "c": 11.036}, "sites": [["Ag", "2a", 0, 0, 0], ["Cd", "4d", 0, 0.5, 0.25], ["Ga", "2b", 0, 0, 0.5], ["S", "8i", 0.2292, 0.2292, 0.3834]], "relaxed_in": "r²SCAN", "starting_structure": "a calculated one from the Alexandria database"}, "ground_state": {"method": "r²SCAN", "program": "our DFT code", "energy_above_hull_meV_per_atom": 1, "magnetic_order": "none"}, "notes_on_the_results": {"notes": ["VASP then ran HSE06 on three of the defect's structures and on the perfect cell, with the atoms held. Those are the states that were stable in r²SCAN or might become so, and the hybrid hasn't tested any other charge. The valence-band top is the perfect cell's highest level, moved by r²SCAN's step from its k-point to the true top, and the gap of 2.1 eV is HSE06's by our DFT code.", "As the Fermi level rises through the gap, the defect's charge seems to go from +1 to −1. (+1/−1) isn't settled: at a charge of 0, the study in r²SCAN, with self-interaction taken out, traps its hole, and the hybrid binds it less than that study does, and by under 0.6 eV if at all, on a structure from that study. Whatever that state's energy, the charges +1 and −1 cross 0.22 eV above the valence-band top and 1.88 eV below the conduction-band bottom, so the acceptor level is at least that deep. The charge of +1 may not be stable at all, since the state at a charge of 0 may lie lower.", "Counting from the valence-band top, the study from r²SCAN's energies, in the same gap, has (0/−1) at 0.34 eV. That study's energy at a charge of 0 isn't plain r²SCAN's, whose self-interaction tends to spread a carrier. The trapped hole's energy is taken from its orbital, as calculated in the same structure without that carrier.", "At a charge of −1, its 4 nearest S (at first 2.58 Å away) move about 0.05 Å inwards. At a charge of +1, one S atom nearby moves 1.0 Å, and then has 1 S at 2.11 Å and 1 Ga at 2.41 Å, while one other S atom moves 0.9 Å.", "In HSE06 some of the charge is in a band at a charge of 0, so that state is left out.", "With self-interaction taken out, the study in r²SCAN traps a hole 0.34 eV from the valence-band top, at a charge of 0. Methods can differ by half an eV or more on such a carrier, even on one structure.", "These further numbers aren't settled. A state at a charge of 0 isn't counted, since some of the charge is in a band. If it is counted, then by HSE06's own states, at +1, 0 and −1, the metastable (0/−1) lies 0.13 eV above the valence-band top. The energy of so spread a hole depends on the cell. At its one k-point, the perfect crystal's highest filled level lies 0.12 eV below the valence-band top, and the hole gains up to 0.12 eV by exchange with itself.", "No starting structure put a second hole into the first one's distortion, so a state with two may lie lower than any here, which would deepen its level or add one.", "Another form of this crystal is 2 meV per atom lower, so this one may be unstable to a distortion that this supercell can't hold."]}, "run_times": {"this_property": ["Our DFT code, r²SCAN single point (8 atoms, 75 k-points): 6 s on 4 vCPUs (AMD EPYC).", "Our DFT code, HSE06 single point with band energies (8 atoms, 75 k-points, bands at 2 k-points): 48 s on 16 vCPUs (AMD EPYC).", "Our DFT code, r²SCAN single point with band energies (8 atoms, 5×5×5 k-mesh, bands at 4 k-points): 8 s on 4 vCPUs (AMD EPYC).", "Our DFT code, r²SCAN DFPT Γ-point phonons, permittivity and Born charges with their ground state (8 atoms, 147 k-points, further k-points of its own for the field's response): 43 s on 16 vCPUs (AMD EPYC).", "pydefect, finite-size charge corrections, 15 runs: 2 to 3 s each on 4 vCPUs (AMD EPYC), summing to 34 s.", "Its runs, timed or not, include those on the perfect crystal, and the semilocal search for the defect's structures."]}}